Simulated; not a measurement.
{"fragment": "CH3O", "formula": "CH3O", "face": "IrSi(011)", "about": "Part of a network of reactions for the thermal atomic layer deposition of IrSi on itself. The slab was cut from the crystal at rev-vdW-DF2's lattice (a = 5.556, b = 3.295, c = 6.265 Å), and is 7.4 Å thick, with its lowest 50% of atoms held and Si outermost. In rev-vdW-DF2 it had the lowest surface energy, by only 1 to 3%, of 38 endings of 9 low-index faces that aren't polar, each in its smallest cell, at chemical potentials midway between those of the film's equilibria with its two neighbouring solids. In rev-vdW-DF2's tests of this slab with Cl, CO and an adatom, a finer k-mesh than the energies' moved an energy of adsorption by up to 0.03 eV (1.6%), and more held layers by 0.07 eV (4.1%), where the percentages are of those energies' mean size.", "method": "Plane-wave PAW DFT. rev-vdW-DF2 made the structures and vibrations, from starts that learned potentials proposed, and r²SCAN+rVV10, optB88-vdW and RPBE are single points on those structures. optB88-vdW is close kin to rev-vdW-DF2, so their agreement shows little, and RPBE has no dispersion, so it binds large fragments too weakly. A star marks what is adsorbed. Each fragment is alone in its cell on a clean face, where a film that grows is crowded and rough. Energies are electronic, with no zero-point energy unless they say so. The slab is Ir48Si48, with its lowest 48 atoms held, in a cell of 1.57 nm² by 25 Å, with a dipole correction. Its k-mesh is 2×2 shifted for structures and 2×2 shifted for energies, which are extrapolated from a Gaussian smearing of 0.2 eV. Each energy had a search for lower electronic states. rev-vdW-DF2's also tested for a magnet, and the other methods have spin only where it found one. Free molecules and solids were relaxed in rev-vdW-DF2 too, in cells and meshes of their own, and each method has one cutoff for them and the slab. Atoms count as bonded within 1.22 times the sum of their covalent radii plus 0.1 Å, and hollows of different stacking aren't told apart. Wavenumbers are with the slab held still, so by the reduced mass the stretch of a bond to one of its atoms is too low, by up to about half where that atom is much the lighter.", "search": "The learned potential PET-MAD relaxed 40 starts, which were made by docking it at random sites. It then tried 16 changes to the lowest. Another learned potential relaxed 96 more starts. DFT relaxed 4 of the proposed structures.", "known_errors": ["Against 9 binding energies of H, O and small molecules on Ru, Rh and Ir, derived from measurements, the mean absolute error was 0.33 eV (29% of the mean size) in rev-vdW-DF2, 0.49 (43%) in r²SCAN+rVV10, 0.33 (29%) in optB88-vdW and 0.29 (25%) in RPBE. In rev-vdW-DF2, all of them were too strong. RPBE's error is mostly that of NH₃ and two alkanes, which it binds too weakly or not at all. In rev-vdW-DF2, 7 differences between them of over 0.2 eV (0.61 on average) were 25% off, and 100% had the right sign. So rev-vdW-DF2 missed our pass mark (0.2 eV and 25%, with differences under 50% off and 85% right in sign). Trends between faces are barely tested. No measured case had a halogen, a precursor or a large ligand, or was on Mo or a compound.", "A random 75 early fragments were searched again, about three times as hard and from another seed. In rev-vdW-DF2 that found a state over 0.1 eV lower (3% of a mean formation energy) in 6 of them, by at most 0.8 eV. The larger ones among them had had about 50 to 65 starts on PET-MAD, where later ones have 112."], "first_starts_that_became_something_else_on_PET-MAD": {"HCHO* + H*": 4}, "formation_energy_eV": {"reaction": "CH4(g) + H2O(g) → CH3O* + 1.5 H2(g)", "rev-vdW-DF2": -0.21, "r²SCAN+rVV10": -0.28, "optB88-vdW": -0.31, "RPBE": 0.35, "range": "0.66 eV, 230% of their mean size (0.10 eV without RPBE)", "signs": "differ, but only by RPBE's"}, "in_rev-vdW-DF2": {"bonded": "O to 1 Si", "bonds_to_the_slab_Å": {"O5–Si(s)": [1.65]}, "own_bonds_Å": {"C1–H2": 1.1, "C1–H3": 1.1, "C1–H4": 1.1, "C1–O5": 1.43}, "bader_charge_e": -0.79, "bader_charges_e": {"C1": 0.5, "H2": 0.03, "H3": 0.01, "H4": 0.02, "O5": -1.33}, "work_function_eV": {"clean": 4.95, "with_it": 4.85}, "largest_move_of_a_slab_atom_Å": 0.21, "poses_and_their_eV_above_it_on_the_structures_mesh": [["O to 1 Si", 0.0], ["O to 1 Si", 0.02]], "structure_Å": "C1 0.00 0.00 2.73; H2 0.21 0.36 3.74; H3 -1.02 -0.41 2.70; H4 0.71 -0.80 2.47; O5 0.13 1.11 1.84; Si(s) -0.10 1.07 0.20"}, "run_times": ["a search for a fragment's poses with the learned potential PET-MAD (101 atoms): 374 s on 16 vCPUs (Intel Xeon).", "relaxations with a learned potential, and not DFT (101 atoms): 16 s on one shared H100.", "rev-vdW-DF2 relaxation of a slab, 5 runs (96 to 101 atoms): 55 to 779 s each on 16 vCPUs (AMD EPYC, Intel Xeon).", "rev-vdW-DF2 single point on a slab, with a search for lower electronic states, 3 runs (96 to 101 atoms): 29 to 311 s each on 16 vCPUs (AMD EPYC).", "r²SCAN+rVV10 single point on a slab, with a search for lower electronic states, 2 runs (96 to 101 atoms): 116 to 179 s each on 16 vCPUs (AMD EPYC).", "optB88-vdW single point on a slab, with a search for lower electronic states, 2 runs (96 to 101 atoms): 31 to 40 s each on 16 vCPUs (AMD EPYC).", "RPBE single point on a slab, with a search for lower electronic states, 2 runs (96 to 101 atoms): 21 to 32 s each on 16 vCPUs (AMD EPYC).", "rev-vdW-DF2 force constants of an adsorbate by finite differences in the DFT code (101 atoms): 955 s on 16 vCPUs (Intel Xeon)."]}